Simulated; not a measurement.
{"material": "amorphous Ge₂₈Sb₁₉Se₂₇Te₂₆", "family": "infrared chalcogenide glasses", "design": {"base": "Ge", "second": "Te", "second_percent": 26, "third": "Sb", "third_percent": 19, "fourth": "Se", "fourth_percent": 27}, "nominal_atomic_percent": {"Ge": 28.0, "Sb": 19.0, "Se": 27.0, "Te": 26.0}, "method": "One cell of this glass, which learned potentials quenched from the melt and DFT then relaxed. One cell's values scatter about the glass's. The melts were cooled under a load, which was chosen to bring six trial glasses near their measured densities. So fast a quench leaves more disorder than a real glass has, and the composition may really crystallise or unmix. VASP then calculated the cells in r²SCAN+rVV10 at one k-point, without spin. A cell counts as relaxed if no force is over 0.15 eV/Å. A learned potential proposes how the ions follow a strain or a field, and directions in which it slides are pinned. That can leave one cell's modulus a fifth too high. The moduli are Voigt's averages, an upper bound. Neighbours are counted within 0.4 Å of the sum of their covalent radii but not across four-membered rings, and their means are over the atoms. The mean bond length averages each kind of bond's median. The formation energy is from the elements' crystals and molecules, whose runs had their own cutoff and k-meshes, with no correction. The electrons' responses are plain r²SCAN's. The spectrum is of independent electrons on a finer mesh, with the empty bands raised by HSE06's shift. Tauc's line is fitted where α is 100,000 to 400,000 per cm. The index is at 1550 nm, from that spectrum alone. The index leaves out the defects' absorption, below the Tauc gap or under 0.25 eV in r²SCAN. A nearly gapless cell's index can be a fifth from the others'.", "check_against_measurements": {"summary": "Against measurements on chalcogenide films and glasses, this method's mean error, and its root-mean-square error in a change, were: density 3% low and 4% (32 cases, and 1 with no value); Young's modulus 14% low and 20% (32 cases); index 7% high and 11% (18 cases); dielectric constant κ 4% high and 24% (8 cases, and 2 with no value); Tauc gap 22% low and 29% (27 cases). Over amorphous materials of all sorts, they were 1% high and 2% for 50 bond lengths, and 1% high and 13% for 53 coordination numbers. Between like materials the Tauc gap did no better than predicting no change. There were too few cases to judge dielectric constant κ. No formation energy or thermal conductivity was compared.", "properties": {"density": {"bar": "met", "least_change_taken_as_resolved": "10%"}, "Young's modulus": {"bar": "missed, with an error in a change of 20%, against a bar of 13% and 44% for predicting no change", "least_change_taken_as_resolved": "22%"}, "refractive index": {"bar": "missed, with an error in a change of 11%, against a bar of 3.5% and 22% for predicting no change", "least_change_taken_as_resolved": "13%"}, "mean bond length": {"bar": "missed, with an error in a change of 2.7% among films, against a bar of 2% and 22% for predicting no change", "least_change_taken_as_resolved": "4%"}, "mean coordination number": {"bar": "missed, with an error in a change of 13% (15% among films), against a bar of 10% and 69% for predicting no change", "least_change_taken_as_resolved": "17%"}}, "failed": {"Tauc gap, between like materials": "an error in a change of 29%, against a bar of 9% and 24% for predicting no change"}}, "atoms_in_the_cell": {"Ge": 29, "Sb": 20, "Se": 28, "Te": 27}, "density_g_per_cm3": 5.14, "youngs_modulus_gpa": 21.443, "mean_coordination": 2.846, "mean_bond_length_angstrom": 2.636, "formation_energy_ev_per_atom": -0.051, "refractive_index": 3.898, "tauc_gap_ev": 0.831, "bulk_modulus_gpa": 17.142, "shear_modulus_gpa": 8.302, "hse06_gap_between_levels_at_gamma_ev": 0.905, "failures": ["It gave no response to a field. Its Born charges missed their sum rule by over 0.1 e an atom, as a stalled run's can, and it is left out."], "structure_from_the_learned_potential": {"cubic_cell_side_angstrom": 14.83, "positions_angstrom": {"Ge": [[13.206, 1.335, 4.455], [1.514, 4.607, 11.509], [2.254, 4.904, 13.979], [6.205, 3.19, 11.058], [9.113, 5.131, 11.16], [12.158, 8.761, 1.587], [10.545, 6.277, 12.864], [12.452, 12.333, 12.052], [5.932, 3.891, 0.606], [10.016, 8.111, 2.574], [5.407, 4.063, 3.046], [12.538, 0.893, 12.891], [11.931, 4.398, 4.657], [11.531, 9.575, 14.214], [9.517, 2.765, 13.976], [9.42, 5.893, 1.67], [8.061, 11.745, 4.227], [9.202, 11.314, 8.421], [10.297, 12.398, 5.018], [7.797, 9.261, 2.15], [13.159, 8.839, 12.443], [12.243, 12.813, 1.574], [14.429, 14.528, 14.018], [12.958, 10.718, 2.833], [0.415, 1.662, 5.914], [5.009, 8.037, 4.725], [14.676, 2.965, 10.694], [4.671, 10.833, 14.582], [0.763, 8.692, 0.489]], "Sb": [[3.801, 5.7, 7.084], [10.697, 12.117, 14.097], [2.672, 11.844, 3.198], [6.958, 0.288, 2.93], [3.371, 7.325, 9.52], [2.237, 10.59, 11.649], [6.407, 12.038, 11.018], [9.9, 7.091, 5.061], [2.175, 1.396, 2.382], [2.988, 3.61, 3.988], [1.117, 5.34, 2.6], [6.511, 8.486, 9.254], [6.764, 0.255, 8.296], [3.593, 1.073, 10.459], [1.639, 13.148, 7.422], [13.716, 4.412, 8.569], [3.916, 14.061, 13.32], [9.424, 8.193, 9.831], [0.988, 9.556, 6.438], [0.766, 0.473, 10.657]], "Se": [[7.084, 14.571, 10.834], [14.616, 12.376, 13.068], [12.531, 6.677, 11.655], [12.498, 6.576, 5.353], [7.666, 9.479, 4.678], [6.71, 2.452, 4.31], [10.803, 0.804, 14.507], [12.973, 3.155, 12.379], [14.158, 14.305, 1.539], [4.184, 3.452, 13.866], [4.144, 0.505, 8.034], [14.423, 11.688, 6.919], [1.597, 0.876, 13.54], [2.731, 7.03, 5.097], [9.56, 8.298, 13.65], [2.69, 9.819, 9.057], [0.652, 8.357, 12.845], [9.615, 4.59, 3.833], [13.717, 7.081, 1.014], [8.49, 11.669, 1.906], [3.532, 12.918, 10.937], [9.207, 2.789, 11.581], [6.361, 6.168, 3.591], [13.352, 3.431, 3.058], [2.617, 12.081, 14.513], [0.59, 3.836, 0.495], [11.716, 10.465, 4.853], [10.315, 9.327, 7.69]], "Te": [[11.852, 14.491, 10.734], [6.657, 11.13, 7.878], [13.003, 10.411, 10.379], [0.599, 6.554, 9.947], [7.183, 3.001, 8.525], [11.76, 2.557, 6.469], [6.583, 12.51, 13.939], [14.399, 0.271, 7.981], [7.263, 1.74, 0.02], [0.971, 4.112, 6.741], [7.385, 5.916, 14.741], [9.223, 11.221, 11.028], [3.412, 10.958, 5.838], [2.383, 0.086, 5.09], [6.636, 5.899, 11.31], [3.574, 3.951, 10.023], [9.993, 5.551, 8.785], [11.232, 4.692, 0.106], [4.43, 14.71, 1.664], [4.642, 10.027, 2.258], [10.391, 13.404, 7.427], [6.499, 6.876, 6.941], [0.558, 9.811, 3.52], [2.887, 6.899, 0.835], [10.803, 14.261, 3.281], [6.193, 13.343, 5.048], [4.464, 9.073, 12.666]]}}, "structure_relaxed_by_dft": {"cubic_cell_side_angstrom": 14.88, "positions_angstrom": {"Ge": [[12.97, 1.593, 4.235], [1.4, 4.674, 11.294], [2.147, 5.249, 13.793], [6.505, 3.138, 11.3], [9.221, 5.154, 11.369], [12.242, 8.611, 1.571], [10.666, 6.39, 12.99], [12.54, 12.614, 12.499], [5.741, 3.737, 0.521], [10.039, 8.023, 2.404], [5.152, 3.799, 2.954], [12.546, 1.234, 13.22], [12.009, 4.678, 4.531], [11.637, 9.64, 14.337], [9.299, 2.908, 14.475], [9.598, 5.723, 1.752], [8.102, 11.653, 4.254], [9.2, 11.376, 8.663], [10.332, 12.17, 5.177], [7.816, 9.217, 2.015], [13.254, 9.01, 12.53], [12.951, 12.703, 1.705], [14.683, 0.329, 14.132], [13.031, 10.459, 2.967], [0.038, 1.321, 5.811], [4.909, 7.716, 4.671], [14.501, 3.047, 10.534], [4.685, 10.777, 14.651], [0.751, 8.861, 0.479]], "Sb": [[3.953, 5.641, 7.297], [10.939, 12.158, 14.615], [2.351, 11.4, 3.198], [6.726, 0.019, 2.473], [3.414, 7.421, 9.62], [2.215, 10.949, 11.878], [6.315, 12.08, 11.036], [10.238, 7.86, 5.053], [2.4, 1.994, 1.116], [2.682, 3.237, 3.721], [1.14, 5.494, 2.648], [6.555, 8.443, 9.258], [6.695, 0.272, 8.232], [3.462, 1.024, 10.255], [1.495, 13.136, 7.387], [13.779, 4.423, 8.228], [4.21, 14.307, 13.723], [9.414, 8.214, 10.042], [1.177, 9.399, 6.785], [0.583, 0.546, 10.538]], "Se": [[7.038, 14.604, 10.767], [14.725, 12.927, 13.467], [12.523, 6.937, 11.603], [12.757, 6.795, 5.171], [7.635, 9.36, 4.592], [6.624, 2.164, 3.934], [10.969, 1.013, 0.045], [12.983, 3.422, 12.389], [0.294, 0.467, 1.603], [4.137, 3.887, 13.616], [4.063, 0.461, 7.823], [14.456, 11.429, 7.069], [1.648, 1.374, 13.043], [2.668, 6.81, 5.292], [9.629, 8.413, 13.704], [2.836, 9.86, 9.031], [0.7, 8.494, 12.849], [9.757, 4.369, 3.75], [13.896, 7.061, 0.841], [8.569, 11.624, 1.935], [3.61, 13.097, 11.082], [9.219, 2.839, 11.912], [6.207, 5.776, 3.741], [13.577, 3.742, 3.02], [2.629, 11.986, 14.438], [0.607, 4.074, 0.395], [11.761, 10.125, 5.126], [10.488, 9.459, 8.069]], "Te": [[11.827, 14.725, 11.143], [6.71, 11.067, 7.904], [13.181, 10.852, 10.692], [0.653, 6.656, 9.68], [7.121, 3.007, 8.636], [11.771, 2.833, 6.427], [6.558, 12.587, 14.006], [14.037, 0.005, 7.898], [6.662, 1.45, 14.502], [1.153, 3.448, 6.901], [7.532, 5.629, 0.056], [9.192, 11.334, 11.244], [3.373, 10.969, 5.82], [1.795, 14.464, 4.927], [6.714, 5.895, 11.453], [3.663, 3.972, 10.136], [9.999, 5.596, 8.932], [11.426, 4.798, 0.075], [4.022, 14.319, 1.878], [4.664, 9.908, 2.266], [10.367, 13.362, 7.501], [6.604, 6.818, 6.954], [0.44, 9.299, 3.73], [2.904, 7.11, 0.683], [11.44, 13.9, 3.609], [6.248, 13.282, 4.94], [4.456, 9.168, 12.618]]}}, "run_times": ["melt and quench on a learned NEP in LAMMPS, and an anneal on PET-MAD-S 1.6, 6 runs (96 to 104 atoms): 789 to 1,044 s each on 4 vCPUs (AMD EPYC).", "r²SCAN+rVV10 relaxation in VASP, 6 runs (96 to 104 atoms): 746 to 2,915 s each on 16 vCPUs (AMD EPYC, Intel Xeon).", "r²SCAN response to a field in VASP, 3 runs (96 to 104 atoms): 1,631 to 5,973 s each on 16 vCPUs (AMD EPYC, Intel Xeon).", "r²SCAN+rVV10 force constants in VASP, 2 runs (96 to 104 atoms): 694 to 702 s each on 16 vCPUs (AMD EPYC, Intel Xeon).", "r²SCAN+rVV10 elastic constants in VASP, 6 runs (96 to 104 atoms): 692 to 1,497 s each on 16 vCPUs (AMD EPYC, Intel Xeon).", "HSE06 levels in VASP, 4 runs (96 to 104 atoms): 147 to 268 s each on 16 vCPUs (AMD EPYC, Intel Xeon).", "r²SCAN optical spectrum in VASP, 4 runs (96 to 104 atoms): 448 to 1,194 s each on 16 vCPUs (AMD EPYC, Intel Xeon).", "r²SCAN response to a field in VASP, with no result: 57 s on 16 vCPUs (Intel Xeon)."]}